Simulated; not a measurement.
{"formula": "HfTi2AlN", "space_group": "P4/mmm", "property": "relaxed structure and formation energy", "method": {"name": "r²SCAN", "program": "dft", "known_error": "On compounds other than oxides and halides in our tests, it missed measured formation enthalpies by 0.06 eV per atom and volumes by 1.6% on average. Its competing phases and elements may have used any of our builds. Put on one zero, their energies agreed within 0.13 meV per atom in nine of ten, but about one magnetic run in fifty ended in another state."}, "notes": ["A learned potential took the relaxation's first steps, and DFT finished it. No distortion of lower symmetry was looked for, except any that an order of spins or orbitals brings, so the crystal may be unstable against one.", "The values with spin–orbit coupling rest on a further run, with no atom moved and the spins started along c. All the others leave it out.", "The hull is built from a list of measured and predicted phases of these elements, in the same method. Most of those were relaxed by a learned potential and then loosely by DFT, which in a few left the potential's cell as it was.", "In our tests the cohesive energies of 22 transition metals missed by 0.4 eV per atom on average, and a compound carries its elements' errors in proportion.", "The states at the Fermi level are averaged over about 0.1 eV.", "The formation energy is relative to hcp Hf, ω-Ti (lower in r²SCAN than its usual form), fcc Al and N₂ molecules.", "Our list of phases has no other structure of this formula, so none was compared."], "caution": "Some of these results are doubtful; see the notes after them.", "structure": {"cell": {"a": 4.08, "c": 4.482}, "sites": [["Hf", "1a", 0, 0, 0], ["Ti", "2e", 0, 0.5, 0.5], ["Al", "1c", 0.5, 0.5, 0], ["N", "1b", 0, 0, 0.5]], "relaxed_in": "r²SCAN", "before_relaxation": {"source": "a calculated one from the Alexandria database", "space_group": "P4/mmm", "cell": {"a": 4.105, "c": 4.478}, "sites": [["Hf", "1a", 0, 0, 0], ["Ti", "2e", 0, 0.5, 0.5], ["Al", "1c", 0.5, 0.5, 0], ["N", "1b", 0, 0, 0.5]]}}, "values": {"formation_energy_eV_per_atom": -0.999, "energy_above_hull_meV_per_atom": 77, "cohesive_energy_eV_per_atom": 5.82, "band_gap_eV": 0.0, "states_at_fermi_level_per_eV_per_atom": 0.53, "unenhanced_sommerfeld_coefficient_mJ_per_K2_per_mol_of_atoms": 1.26, "density_g_per_cm3": 7.01, "volume_Å3_per_atom": 14.92, "magnetic_order": "antiferromagnetic", "kind_of_order_is_decided_in_this_method": true, "net_moment_μB_per_formula_unit": 0.0, "formation_energy_with_spin_orbit_eV_per_atom": -0.998, "band_gap_with_spin_orbit_eV": 0.0, "states_at_fermi_level_with_spin_orbit_per_eV_per_atom": 0.54, "dimensions_of_bonding": 3, "is_polar": false, "nearest_neighbours_Å": {"Ti–N": 2.04, "Hf–N": 2.24, "Hf–Al": 2.89}, "neighbours": {"Hf": "2 N at 2.24 Å (180° apart), 4 Al at 2.89 Å and 8 Ti at 3.03 Å", "Ti": "2 N at 2.04 Å (180° apart), 4 Ti at 2.89 Å, 4 Hf at 3.03 Å and 4 Al at 3.03 Å", "Al": "4 Hf at 2.89 Å and 8 Ti at 3.03 Å [cuboctahedron]", "N": "4 Ti at 2.04 Å and 2 Hf at 2.24 Å [NTi₄Hf₂ octahedron]"}, "lowest_mixture_of_other_formulas": [{"formula": "Ti3AlN", "space_group": "Cmcm", "share_of_atoms": 0.667, "formation_energy_eV_per_atom": -1.087, "structure_is_by_analogy": true}, {"formula": "Hf3AlN", "space_group": "Cmcm", "share_of_atoms": 0.333, "formation_energy_eV_per_atom": -1.051, "structure_is_from": "the Materials Project"}], "energy_above_that_mixture_meV_per_atom": 77}, "notes_on_the_results": {"notes": ["Only some starts reach its moments, and DFT often gives such a metal moments that the real one lacks, so this one's may not be real."]}, "run_times": {"relaxation_and_ground_state": ["The learned potential PET-MAD, first guess at the structure, which DFT may not use (5 atoms): 12 s on 4 vCPUs (AMD EPYC).", "r²SCAN single point, 12 runs: from 5 s (5 atoms, 432 k-points, spin-polarised, light settings) to 47 s (10 atoms, 216 k-points, spin-polarised, light settings) on 4 vCPUs (Intel Xeon), summing to 4.4 min.", "r²SCAN single point (10 atoms, 576 k-points, spin-polarised): 12 s on 16 vCPUs (AMD EPYC).", "r²SCAN relaxation (5 atoms, 490 k-points, 6 steps): 18 s on 4 vCPUs (Intel Xeon).", "r²SCAN relaxation (10 atoms, 576 k-points, spin-polarised, 4 steps): 16 s on 16 vCPUs (AMD EPYC).", "r²SCAN single point with band energies (10 atoms, 576 k-points, bands at 230 k-points, spin-polarised): 33 s on 16 vCPUs (Intel Xeon).", "r²SCAN single point with density of states (10 atoms, 128 k-points, 1,024-point k-mesh for the density of states, spin-polarised): 7 s on 16 vCPUs (AMD EPYC).", "r²SCAN+SOC single point with density of states (10 atoms, 128 k-points, 1,024-point k-mesh for the density of states): 52 s on 16 vCPUs (Intel Xeon).", "Together these used 52 vCPU-minutes."]}}